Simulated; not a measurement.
{"material": "AuSb₂ on AlN(0001)", "family": "contacts to nitride semiconductors", "design": {"semiconductor": "AlN", "face": "(0001)", "contact": "AuSb2"}, "name": "AuSb₂ on AlN(0001)", "semiconductor": "AlN", "semiconductor_face": "(0001)", "contact": "AuSb2", "contact_structure": "relaxed from COD 9016730", "contact_space_group": "Pa-3", "spin": "none, so any magnetic order is left out", "terminating_element": null, "segregated_element": null, "method": "Periodic cells of alternating semiconductor and contact, each with two interfaces and its own orientation of the contact, which takes the strain. The learned potential PET-MAD chose each cell's endings and arrangement. Our DFT code then relaxed all but the semiconductor's middle in r²SCAN (PAW, 480 eV). A barrier joins r²SCAN's Fermi level to the bulk's HSE06 band edges through the electrostatic potential in that middle, with spin–orbit coupling in the valence edge. It is the named face's, and the interface energy is the mean of that face's and the opposite one's. The interface energy is against the bulk semiconductor and the strained contact, whose strain energy is the learned potential's, at the chemical potentials given, which are in the middle of any range that is left free, and against the pure element for any added atoms. That with no reservoir has each cell at the potentials that favour it least, of those that the two crystals allow. A relaxation has settled once its forces are under 0.12 eV/Å and the next step promises under 0.03 eV, or once they are under 0.35 eV/Å and two steps have gained under 0.03 eV.", "check_against_measurements": {"summary": "This method failed its comparison with measurements on such contacts. Against published electron barriers of 13 contacts on GaN and AlN, it was 1.16 eV off (root mean square), though studies of n-type and p-type layers differ by more than that among themselves. Within one study, the difference between two contacts was 1.00 eV off, which is worse than the 0.42 eV of predicting none. AlGaN₂, BN, most compounds and interface energies are unchecked. That comparison came before the search was made to favour stoichiometric faces, and a rerun of most of its cases was still worse than predicting none. The calculated gaps of GaN and AlN are 3.15 and 5.61 eV, against a measured 3.43 (Liu et al., MRS Proceedings) and 6.02 (Physical Review B 82, 075208, 2010). So these values are this method's, and aren't known to be a real contact's.", "properties": {}}, "notes": ["with one cell, the barrier is that of the arrangement found, and another search could give a different one", "on this polar face the barrier is rough, as the potential's slope in the semiconductor's middle is followed in a straight line to the face", "every interface is clean and at 0 K; the search lets the outer 3 to 4 Å of each crystal mix, which for a reactive metal can take up most or all of the contact, as that may be only 11 Å thick", "the search is short and can miss the lowest arrangement, and the barriers have no image lowering or band bending", "the k-mesh is shifted to leave out the zone's centre, so states at a band's very edge aren't sampled; a negative barrier means that the Fermi level lies in the band, and its size is rough", "VASP supplied the band edges' small steps from the k-mesh to the true extrema, and the spin–orbit shift", "in choosing the cells, any more or less N than a stoichiometric face has was priced at whichever end of the semiconductor's range of chemical potentials favours it least", "the search could add or remove outer atoms, so the element that meets the contact needn't be the one that usually ends this face"], "electron_barrier_eV": 2.1, "hole_barrier_eV": 3.51, "hse06_band_gap_eV": 5.61, "interface_energy_J_per_m2": 2.05, "interface_energy_with_no_reservoir_J_per_m2": 2.06, "values_are": "means over the cells", "cells_without_a_result": 0, "barrier_standard_error_eV": 0.27, "barrier_standard_error_is": "from the 0.27 eV by which such a contact's cells usually scatter", "chemical_potentials_against_the_elements_eV": {"Al": -1.63, "N": -1.63, "Au": -0.09, "Sb": -0.04}, "cells": [{"contact_face": "(111)", "contact_strains_percent": [-2.2, -2.2], "area_angstrom2": 75.2, "formula": "Al81Au14N81Sb30", "electron_barrier_eV": 2.1, "hole_barrier_eV": 3.51, "interface_energy_J_per_m2": 2.05, "rough_electron_barrier_at_the_opposite_face_eV": 3.27, "k_mesh": [4, 4, 1], "largest_force_eV_per_angstrom": 0.102, "relaxation_settled": true, "thickest_mixed_layer_angstrom": 0.0, "contact_atoms": 44, "contact_atoms_over_3.6_angstrom_from_the_semiconductors": 30, "structure_from_the_learned_potential": {"lattice_angstrom": [[9.318, 0.0, 0.0], [-4.659, 8.069, 0.0], [2.806, -2.778, 37.903]], "species": ["Sb", "Sb", "Sb", "Sb", "Sb", "Sb", "Sb", "N", "N", "N", "N", "N", "N", "N", "N", "N", "Al", "Al", "Al", "Al", "Al", "Al", "Al", "Al", "Al", "N", "N", "N", "N", "N", "N", "N", "N", "N", "Al", "Al", "Al", "Al", "Al", "Al", "Al", "Al", "Al", "N", "N", "N", "N", "N", "N", "N", "N", "N", "Al", "Al", "Al", "Al", "Al", "Al", "Al", "Al", "Al", "N", "N", "N", "N", "N", "N", "N", "N", "N", "Al", "Al", "Al", "Al", "Al", "Al", "Al", "Al", "Al", "N", "N", "N", "N", "N", "N", "N", "N", "N", "Al", "Al", "Al", "Al", "Al", "Al", "Al", "Al", "Al", "N", "N", "N", "N", "N", "N", "N", "N", "N", "Al", "Al", "Al", "Al", "Al", "Al", "Al", "Al", "Al", "N", "N", "N", "N", "N", "N", "N", "N", "N", "Al", "Al", "Al", "Al", "Al", "Al", "Al", "Al", "Al", "N", "N", "N", "N", "N", "N", "N", "N", "N", "Al", "Al", "Al", "Al", "Al", "Al", "Al", "Al", "Al", "N", "N", "N", "N", "N", "N", "N", "N", "N", "Al", "Al", "Al", "Al", "Al", "Al", "Al", "Al", "Al", "Sb", "Au", "Sb", "Sb", "Au", "Sb", "Sb", "Sb", "Au", "Au", "Au", "Au", "Sb", "Sb", "Sb", "Sb", "Sb", "Sb", "Sb", "Sb", "Sb", "Au", "Au", "Au", "Au", "Sb", "Sb", "Sb", "Sb", "Sb", "Sb", "Sb", "Sb", "Au", "Au", "Au", "Au"], "cartesian_positions_angstrom": [[1.564, 2.696, -14.581], [-1.576, 7.984, -12.342], [3.521, 5.337, -12.384], [7.487, 2.99, -12.378], [-4.437, 7.837, -12.339], [-0.304, 5.419, -12.335], [4.632, 2.69, -12.304], [1.56, 2.682, -10.257], [-1.554, 8.06, -10.221], [7.746, 2.699, -10.293], [3.126, 5.375, -10.305], [6.207, -0.001, -10.23], [-4.642, 8.056, -10.262], [-0.017, 5.38, -10.249], [4.655, 2.69, -10.199], [-3.108, 5.375, -10.158], [1.558, 4.426, -9.72], [0.044, 1.825, -9.718], [3.048, 1.814, -9.65], [3.054, 7.198, -9.688], [0.055, 7.202, -9.647], [6.213, 1.728, -9.652], [-1.602, 4.503, -9.618], [-3.097, 7.114, -9.611], [4.705, 4.504, -9.615], [1.556, 4.501, -7.806], [-0.018, 1.787, -7.805], [3.113, 1.784, -7.761], [3.12, 7.162, -7.788], [-0.01, 7.164, -7.76], [6.215, 1.805, -7.763], [-1.537, 4.47, -7.745], [4.642, 4.476, -7.741], [-3.105, 7.188, -7.738], [1.545, 2.694, -7.209], [6.217, -0.004, -7.193], [-0.006, 0.006, -7.169], [4.656, 2.684, -7.156], [0.01, 5.377, -7.163], [-3.106, 5.378, -7.173], [3.11, 0.002, -7.15], [3.098, 5.381, -7.164], [7.769, 2.681, -7.158], [-0.003, 0.002, -5.275], [-1.551, 2.686, -5.269], [-3.106, 5.378, -5.275], [3.108, -0.0, -5.262], [1.549, 2.691, -5.296], [0.003, 5.377, -5.271], [6.214, -0.002, -5.287], [4.659, 2.686, -5.266], [3.102, 5.38, -5.272], [3.104, 7.174, -4.679], [6.212, 1.789, -4.679], [4.659, 4.483, -4.68], [-3.107, 7.171, -4.68], [0.003, 1.794, -4.679], [-1.553, 4.482, -4.679], [0.004, 7.172, -4.679], [3.101, 1.795, -4.681], [1.553, 4.479, -4.679], [3.106, 7.173, -2.781], [6.212, 1.793, -2.781], [4.659, 4.483, -2.781], [-3.106, 7.173, -2.781], [0.0, 1.793, -2.781], [-1.553, 4.483, -2.781], [0.0, 7.173, -2.781], [3.106, 1.793, -2.781], [1.553, 4.483, -2.781], [0.0, 0.0, -2.193], [-1.553, 2.69, -2.193], [-3.106, 5.38, -2.193], [3.106, 0.0, -2.193], [1.553, 2.69, -2.193], [0.0, 5.38, -2.193], [6.212, 0.0, -2.193], [4.659, 2.69, -2.193], [3.106, 5.38, -2.193], [0.0, 0.0, -0.294], [-1.553, 2.69, -0.294], [-3.106, 5.38, -0.294], [3.106, 0.0, -0.294], [1.553, 2.69, -0.294], [0.0, 5.38, -0.294], [6.212, 0.0, -0.294], [4.659, 2.69, -0.294], [3.106, 5.38, -0.294], [3.106, 7.173, 0.294], [6.212, 1.793, 0.294], [4.659, 4.483, 0.294], [-3.106, 7.173, 0.294], [0.0, 1.793, 0.294], [-1.553, 4.483, 0.294], [0.0, 7.173, 0.294], [3.106, 1.793, 0.294], [1.553, 4.483, 0.294], [3.106, 7.173, 2.193], [6.212, 1.793, 2.193], [4.659, 4.483, 2.193], [-3.106, 7.173, 2.193], [0.0, 1.793, 2.193], [-1.553, 4.483, 2.193], [0.0, 7.173, 2.193], [3.106, 1.793, 2.193], [1.553, 4.483, 2.193], [0.0, 0.0, 2.781], [-1.553, 2.69, 2.781], [-3.106, 5.38, 2.781], [3.106, 0.0, 2.781], [1.553, 2.69, 2.781], [0.0, 5.38, 2.781], [6.212, 0.0, 2.781], [4.659, 2.69, 2.781], [3.106, 5.38, 2.781], [0.0, -0.003, 4.694], [-1.554, 2.687, 4.692], [-3.107, 5.381, 4.695], [3.105, 0.003, 4.69], [1.551, 2.689, 4.69], [0.001, 5.381, 4.693], [6.217, 0.001, 4.69], [4.66, 2.693, 4.696], [3.107, 5.379, 4.692], [3.107, 7.169, 5.266], [6.21, 1.792, 5.263], [4.657, 4.487, 5.268], [-3.104, 7.175, 5.265], [-0.001, 1.789, 5.258], [-1.555, 4.482, 5.253], [0.002, 7.18, 5.25], [3.104, 1.796, 5.259], [1.556, 4.481, 5.257], [0.008, 7.189, 7.157], [-1.555, 4.481, 7.169], [-0.006, 1.782, 7.176], [3.104, 1.805, 7.177], [-3.094, 7.179, 7.191], [3.108, 7.161, 7.191], [4.658, 4.495, 7.2], [6.206, 1.793, 7.188], [1.555, 4.478, 7.174], [0.001, 5.394, 7.69], [-3.095, 5.384, 7.737], [7.765, 2.688, 7.722], [3.124, 0.015, 7.732], [1.56, 8.065, 7.741], [4.653, 2.698, 7.735], [4.659, 8.061, 7.747], [1.541, 2.684, 7.731], [3.093, 5.372, 7.761], [-0.004, 5.417, 9.579], [7.753, 2.683, 9.651], [-3.078, 5.386, 9.681], [3.152, 0.04, 9.656], [1.584, 8.066, 9.676], [4.65, 2.714, 9.677], [4.664, 8.038, 9.682], [1.514, 2.666, 9.658], [3.068, 5.344, 9.727], [6.203, 1.793, 10.188], [-3.056, 7.201, 10.212], [-1.507, 4.481, 10.194], [1.469, 4.456, 10.228], [0.022, 7.175, 10.256], [4.668, 4.505, 10.229], [3.084, 1.822, 10.244], [-0.032, 1.766, 10.26], [3.112, 7.146, 10.288], [-0.12, 4.082, 12.558], [0.22, 6.942, 12.784], [5.751, 1.744, 12.913], [-2.552, 7.324, 12.905], [-0.402, 1.36, 12.766], [5.251, 4.703, 12.945], [2.949, 2.453, 12.966], [3.064, 6.985, 13.114], [-0.064, 4.963, 15.153], [2.104, 1.072, 15.265], [4.233, 5.281, 15.358], [6.747, 1.226, 15.388], [-0.195, 2.393, 15.823], [-0.186, 7.697, 15.486], [-3.806, 7.231, 16.856], [2.075, 5.184, 16.896], [5.556, 3.346, 16.807], [-1.409, 5.884, 17.639], [2.065, 7.908, 17.761], [3.271, 1.896, 17.758], [-0.271, 2.499, 18.746], [4.477, 7.899, 19.363], [6.689, 3.838, 19.319], [-0.268, 7.917, 19.241], [2.086, 3.859, 19.339], [4.426, 5.234, 19.976], [5.516, 1.774, 20.932], [-2.386, 7.936, 21.034], [0.692, 5.794, 20.709], [7.945, 0.524, 21.773], [2.178, 2.618, 21.852], [-1.614, 4.558, 21.842], [4.357, 5.282, 22.86], [4.453, 2.663, 23.53], [1.973, 6.491, 22.987], [-0.223, 2.59, 22.992], [-2.712, 6.644, 23.549]]}, "structure_relaxed_in_r2scan": {"lattice_angstrom": [[9.318, 0.0, 0.0], [-4.659, 8.069, 0.0], [2.782, -2.699, 37.969]], "species": ["Sb", "Sb", "Sb", "Sb", "Sb", "Sb", "Sb", "N", "N", "N", "N", "N", "N", "N", "N", "N", "Al", "Al", "Al", "Al", "Al", "Al", "Al", "Al", "Al", "N", "N", "N", "N", "N", "N", "N", "N", "N", "Al", "Al", "Al", "Al", "Al", "Al", "Al", "Al", "Al", "N", "N", "N", "N", "N", "N", "N", "N", "N", "Al", "Al", "Al", "Al", "Al", "Al", "Al", "Al", "Al", "N", "N", "N", "N", "N", "N", "N", "N", "N", "Al", "Al", "Al", "Al", "Al", "Al", "Al", "Al", "Al", "N", "N", "N", "N", "N", "N", "N", "N", "N", "Al", "Al", "Al", "Al", "Al", "Al", "Al", "Al", "Al", "N", "N", "N", "N", "N", "N", "N", "N", "N", "Al", "Al", "Al", "Al", "Al", "Al", "Al", "Al", "Al", "N", "N", "N", "N", "N", "N", "N", "N", "N", "Al", "Al", "Al", "Al", "Al", "Al", "Al", "Al", "Al", "N", "N", "N", "N", "N", "N", "N", "N", "N", "Al", "Al", "Al", "Al", "Al", "Al", "Al", "Al", "Al", "N", "N", "N", "N", "N", "N", "N", "N", "N", "Al", "Al", "Al", "Al", "Al", "Al", "Al", "Al", "Al", "Sb", "Au", "Sb", "Sb", "Au", "Sb", "Sb", "Sb", "Au", "Au", "Au", "Au", "Sb", "Sb", "Sb", "Sb", "Sb", "Sb", "Sb", "Sb", "Sb", "Au", "Au", "Au", "Au", "Sb", "Sb", "Sb", "Sb", "Sb", "Sb", "Sb", "Sb", "Au", "Au", "Au", "Au"], "cartesian_positions_angstrom": [[1.672, 2.684, -14.517], [-1.585, 8.024, -12.344], [3.516, 5.345, -12.42], [7.539, 2.926, -12.422], [-4.462, 7.883, -12.35], [-0.33, 5.424, -12.329], [4.656, 2.678, -12.3], [1.563, 2.687, -10.195], [-1.558, 8.062, -10.208], [7.75, 2.7, -10.282], [3.127, 5.378, -10.293], [6.208, 0.0, -10.175], [-4.646, 8.062, -10.245], [-0.017, 5.385, -10.234], [4.662, 2.693, -10.187], [-3.11, 5.382, -10.113], [1.563, 4.435, -9.713], [0.042, 1.827, -9.707], [3.058, 1.816, -9.643], [3.059, 7.193, -9.684], [0.047, 7.204, -9.643], [6.217, 1.737, -9.649], [-1.605, 4.502, -9.621], [-3.099, 7.121, -9.61], [4.701, 4.508, -9.617], [1.555, 4.51, -7.784], [-0.023, 1.786, -7.784], [3.118, 1.783, -7.741], [3.125, 7.16, -7.768], [-0.015, 7.163, -7.741], [6.22, 1.813, -7.745], [-1.534, 4.468, -7.731], [4.639, 4.477, -7.724], [-3.106, 7.194, -7.721], [1.546, 2.697, -7.223], [6.217, -0.002, -7.206], [-0.006, 0.007, -7.165], [4.659, 2.687, -7.157], [0.008, 5.378, -7.16], [-3.106, 5.38, -7.189], [3.109, 0.002, -7.148], [3.099, 5.382, -7.16], [7.77, 2.684, -7.152], [-0.002, 0.004, -5.264], [-1.552, 2.688, -5.257], [-3.105, 5.378, -5.274], [3.106, 0.002, -5.254], [1.55, 2.691, -5.294], [0.003, 5.379, -5.26], [6.214, -0.0, -5.285], [4.66, 2.688, -5.259], [3.102, 5.381, -5.26], [3.103, 7.176, -4.685], [6.212, 1.788, -4.685], [4.66, 4.484, -4.686], [-3.107, 7.17, -4.686], [0.004, 1.796, -4.685], [-1.554, 4.484, -4.685], [0.005, 7.175, -4.686], [3.102, 1.798, -4.687], [1.553, 4.478, -4.685], [3.106, 7.173, -2.781], [6.212, 1.793, -2.781], [4.659, 4.483, -2.781], [-3.106, 7.173, -2.781], [0.0, 1.793, -2.781], [-1.553, 4.483, -2.781], [0.0, 7.173, -2.781], [3.106, 1.793, -2.781], [1.553, 4.483, -2.781], [0.0, 0.0, -2.193], [-1.553, 2.69, -2.193], [-3.106, 5.38, -2.193], [3.106, 0.0, -2.193], [1.553, 2.69, -2.193], [0.0, 5.38, -2.193], [6.212, 0.0, -2.193], [4.659, 2.69, -2.193], [3.106, 5.38, -2.193], [0.0, 0.0, -0.294], [-1.553, 2.69, -0.294], [-3.106, 5.38, -0.294], [3.106, 0.0, -0.294], [1.553, 2.69, -0.294], [0.0, 5.38, -0.294], [6.212, 0.0, -0.294], [4.659, 2.69, -0.294], [3.106, 5.38, -0.294], [3.106, 7.173, 0.294], [6.212, 1.793, 0.294], [4.659, 4.483, 0.294], [-3.106, 7.173, 0.294], [0.0, 1.793, 0.294], [-1.553, 4.483, 0.294], [0.0, 7.173, 0.294], [3.106, 1.793, 0.294], [1.553, 4.483, 0.294], [3.106, 7.173, 2.193], [6.212, 1.793, 2.193], [4.659, 4.483, 2.193], [-3.106, 7.173, 2.193], [0.0, 1.793, 2.193], [-1.553, 4.483, 2.193], [0.0, 7.173, 2.193], [3.106, 1.793, 2.193], [1.553, 4.483, 2.193], [0.0, 0.0, 2.781], [-1.553, 2.69, 2.781], [-3.106, 5.38, 2.781], [3.106, 0.0, 2.781], [1.553, 2.69, 2.781], [0.0, 5.38, 2.781], [6.212, 0.0, 2.781], [4.659, 2.69, 2.781], [3.106, 5.38, 2.781], [0.001, -0.005, 4.688], [-1.552, 2.685, 4.684], [-3.105, 5.38, 4.688], [3.106, 0.002, 4.682], [1.553, 2.688, 4.683], [0.002, 5.379, 4.686], [6.219, 0.0, 4.682], [4.661, 2.692, 4.688], [3.109, 5.378, 4.684], [3.108, 7.167, 5.276], [6.212, 1.79, 5.272], [4.66, 4.485, 5.278], [-3.101, 7.174, 5.275], [0.001, 1.788, 5.268], [-1.553, 4.478, 5.264], [0.004, 7.179, 5.259], [3.107, 1.795, 5.269], [1.558, 4.48, 5.266], [0.01, 7.187, 7.154], [-1.551, 4.474, 7.166], [-0.002, 1.78, 7.172], [3.109, 1.802, 7.173], [-3.093, 7.174, 7.188], [3.111, 7.158, 7.187], [4.66, 4.491, 7.194], [6.21, 1.787, 7.181], [1.558, 4.476, 7.169], [0.004, 5.393, 7.711], [-3.092, 5.378, 7.757], [7.767, 2.68, 7.746], [3.126, 0.012, 7.754], [1.563, 8.061, 7.765], [4.66, 2.693, 7.757], [4.66, 8.059, 7.765], [1.546, 2.683, 7.749], [3.096, 5.369, 7.785], [-0.002, 5.416, 9.578], [7.76, 2.67, 9.656], [-3.077, 5.376, 9.674], [3.148, 0.036, 9.659], [1.584, 8.06, 9.679], [4.662, 2.702, 9.673], [4.664, 8.036, 9.676], [1.528, 2.67, 9.652], [3.075, 5.341, 9.723], [6.21, 1.784, 10.227], [-3.059, 7.19, 10.227], [-1.504, 4.472, 10.218], [1.475, 4.46, 10.264], [0.022, 7.169, 10.281], [4.673, 4.494, 10.26], [3.095, 1.824, 10.258], [-0.013, 1.766, 10.272], [3.116, 7.14, 10.316], [-0.112, 4.078, 12.518], [0.208, 6.974, 12.801], [5.8, 1.689, 12.952], [-2.668, 7.302, 12.907], [-0.124, 1.348, 12.781], [5.18, 4.662, 12.946], [3.024, 2.402, 12.978], [3.145, 7.029, 13.126], [-0.01, 4.958, 15.084], [2.05, 1.162, 15.357], [4.137, 5.258, 15.361], [6.618, 1.253, 15.495], [-0.296, 2.421, 15.874], [-0.294, 7.694, 15.505], [-3.897, 7.252, 16.855], [2.006, 5.198, 16.952], [5.471, 3.404, 16.892], [-1.471, 5.943, 17.578], [1.998, 7.92, 17.848], [3.208, 1.948, 17.875], [-0.35, 2.533, 18.78], [4.382, 7.924, 19.374], [6.614, 3.866, 19.41], [-0.354, 7.93, 19.285], [2.01, 3.874, 19.411], [4.352, 5.257, 20.061], [5.376, 1.716, 21.102], [-2.584, 7.981, 20.915], [0.65, 5.836, 20.748], [7.943, 0.631, 21.846], [2.009, 2.609, 21.934], [-1.6, 4.52, 21.901], [4.377, 5.334, 22.95], [4.339, 2.727, 23.602], [2.017, 6.549, 22.965], [-0.311, 2.646, 23.343], [-2.62, 6.715, 23.402]]}}], "run_times": ["structure search with the learned potential PET-MAD (206 atoms): 853 s on 16 vCPUs (AMD EPYC).", "r²SCAN relaxation in our DFT code (206 atoms): 525 s on 16 vCPUs (Intel Xeon).", "r²SCAN single point in our DFT code (206 atoms): 1,586 s on 16 vCPUs (Intel Xeon)."]}